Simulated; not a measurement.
{"formula": "Na2PbCeBr8", "space_group": "P2/m", "property": "Bader charges", "method": {"name": "r²SCAN+rVV10, with Bader's analysis of the density", "program": "our DFT code", "known_error": "In our tests on over 100 crystals, our DFT code's and VASP's mean charges of an element differed by 0.01 e in the median, and by about 0.3 e at most, in perchlorates, where our DFT code's match a calculation with all the electrons."}, "notes": ["Sites are numbered by element in the order of the structure's list, and are given only where an element's atoms differ by 0.05 e or more.", "A Bader charge is not an oxidation state: in a salt it's usually smaller, and in an alloy it also counts how the atoms share the space.", "Our own script averages the atoms' charges, and gives any maximum of the density on a bond between two like atoms of a non-metal or metalloid to those atoms.", "The values leave out spin–orbit coupling.", "The remaining notes are on the crystal's structure and ground state.", "r²SCAN leaves the 4f electron of trivalent Ce at the Fermi level, which can make an insulator a metal. A partly filled 4f shell has several states in r²SCAN, and a calculation can end in one that is up to 0.1 eV per atom above the lowest.", "Without spin–orbit coupling, the gap in r²SCAN+rVV10 of a compound of Pb, Bi or Po can be far wider than the real one, as it is in PbTe and Bi₂Te₃."], "caution": "The crystal's structure or ground state is in some doubt; see the notes after the results.", "values": {"mean_charges_e": {"Na": 0.88, "Pb": 1.23, "Ce": 2.06, "Br": -0.63}, "charges_of_unlike_sites_e": {"Br1": -0.72, "Br2": -0.63, "Br3": -0.59}, "mean_basin_volumes_Å3": {"Na": 9.7, "Pb": 25.4, "Ce": 18.9, "Br": 41.3}}, "structure": {"cell": {"a": 6.558, "b": 8.795, "c": 6.923, "beta": 91.98}, "sites": [["Na", "2i", 0, 0.2413, 0], ["Pb", "1g", 0.5, 0, 0.5], ["Ce", "1h", 0.5, 0.5, 0.5], ["Br", "2m", 0.2425, 0, 0.1499], ["Br", "2n", 0.251, 0.5, 0.1668], ["Br", "4o", 0.2579, 0.2701, 0.6523]], "relaxed_in": "r²SCAN+rVV10", "starting_structure": "a calculated one from the Alexandria database"}, "ground_state": {"method": "r²SCAN+rVV10", "program": "our DFT code", "energy_above_hull_meV_per_atom": 44, "magnetic_order": "none"}, "notes_on_the_results": {"notes": ["The remaining notes are on the crystal's structure and ground state.", "Its Ce comes out tetravalent, with no moment, which is doubtful in a compound without N, O, F or Cl: in our tests Ce was trivalent in all 30 such compounds that had a gap and a measured structure, though most of their formulas ask for that. So the real crystal, if it exists, may have moments on Ce, and then a narrower gap or none, whatever the method's usual error."]}, "run_times": {"this_property": ["Our DFT code, r²SCAN+rVV10 single point with Bader charges (12 atoms, 96 k-points): 52 s on 16 vCPUs (Intel Xeon)."]}}